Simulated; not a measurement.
{"material": "amorphous SiO₂/largely crystalline HfO₂ with an oxide layer of Pb", "family": "dipole layers between amorphous silica and largely crystalline hafnia", "design": {"dopant": "Pb", "codopant": null, "share": 50}, "added_cations_1e14_per_cm2": {"Pb": 7.26}, "method": "Learned potentials made this structure. NEP89 quenched the two films, and PET-MAD relaxed them, and then, with every mass set to 25 u, melted the middle of the stack at 5000 K, held it at 3200 K for 4.5 ps, cooled it to 1400 K in 9 ps and then to 100 K, and relaxed it. r²SCAN at 500 eV (PAW, Γ point, dipole correction) then relaxed it for up to 12 steps, towards 0.12 eV/Å. Atoms tagged 0 stayed where the potentials put them, and those tagged 2 moved as one body. The undoped stacks' and crystalline oxides' values were calculated beforehand in the DFT code, with the same PAW files. A threshold shift is the vacuum step of a blank, which is the same stack with a layer of HfO₂, less this stack's.", "check_against_measurements": "This method missed its check: for six elements, differences between mean shifts were 0.32 V off, where 0.25 was allowed and predicting no change gives 0.44. That supports a large change's direction, and not its size. The other quantities are unchecked. No measured shift was compared for Pb.", "limits": "There is no silicon channel, gate metal or fixed charge, and the layer was put at the interface by hand. The potentials have no explicit long-range electrostatics. PET-MAD's energies favour large dipoles more than r²SCAN's do, so it probably exaggerates differences between layers. The slab's free faces can set its gap. The melt's height is fixed by an assumed volume for each oxide, which the added thickness mostly repeats.", "note": "This is one small glass. Its step scatters from glass to glass by 0.6 to 1.2 V, depending on the layer, so only the mean of many is a prediction. A state's shares are as the DFT code divides it among the atoms, and another division would give other shares.", "zero_of_the_shifts": "The blank only adds HfO₂ to HfO₂, which should shift nothing, yet its vacuum step lies 0.26 ± 0.05 V from that of the stack with no layer, for an unknown cause. So the zero of these shifts is unsure by about that much, and those from the blank were mostly more negative than the measured ones.", "threshold_shift_of_all_cells_V": {"mean": -0.876, "standard_error": 0.071, "cells": 128, "mean_from_the_stack_with_no_layer": -0.611}, "r2SCAN": {"vacuum_step_hafnia_less_silica_eV": -1.009, "slab_gap_eV": 3.724, "highest_filled_state_shares": {"O": 0.73, "Si": 0.02, "Hf": 0.03, "Pb": 0.23}, "lowest_empty_state_shares": {"O": 0.45, "Si": 0.02, "Hf": 0.09, "Pb": 0.44}, "threshold_shift_V": -0.329, "largest_force_left_eV_per_angstrom": 0.243, "dopants": {"Pb": {"effective_coordination_number": 3.44, "oxygen_bond_angstrom": 2.356, "share_of_its_oxygens_on_Si": 0.44, "share_of_its_oxygens_on_Hf": 0.74}}, "Si_O_Si_bridges": 41, "oxygens_on_one_Si": 14, "O_O_bonds": 0}, "structure_from_the_learned_potentials": {"cell_angstrom": [10.5, 10.5, 30.0], "elements": "O Si O O O O Si O O O Si O O O Si O O Si O Si O Si O O O Si O Si Si O Si Si O O O O Si O O O O O Si O O O O O Si Si Si Si O O O O O O O O Si O O Si Si Si O O Si O Si O Hf O O O Hf Hf Hf O O O Hf Hf O O O Hf Hf O O Hf O O O O Hf O O Hf Hf Hf O O O O O O Hf O Hf O O O O O Hf O Hf Hf O Hf O Hf O O O O O O Hf O Hf O O O O O Hf Hf O O O O O O O Pb Pb O O Pb O Pb O O Pb Pb Pb Pb", "tags": "1010111101100101101110101000101111011100001000010010101001000001011011002222222111221221121211111221122211222111212121212121212122112212121112111111111111111111", "positions_angstrom": [[8.928, 7.565, 12.949], [9.276, 6.598, 8.953], [4.437, 7.837, 10.839], [2.996, 5.014, 5.236], [6.375, 1.363, 11.393], [9.172, 8.306, 15.493], [10.011, 5.051, 15.618], [9.698, 0.583, 13.832], [1.563, 6.036, 6.967], [8.766, 6.373, 10.482], [1.852, 3.489, 14.682], [9.256, 2.443, 7.521], [2.486, 1.594, 8.961], [7.095, 10.084, 14.532], [8.118, 1.306, 7.41], [8.574, 0.038, 10.83], [2.537, 3.799, 10.583], [5.619, 5.34, 8.507], [4.169, 10.469, 11.528], [4.594, 9.415, 10.342], [0.29, 5.298, 17.026], [3.418, 9.474, 7.49], [4.303, 2.713, 12.136], [8.483, 7.932, 8.435], [4.987, 0.893, 13.812], [4.455, 5.193, 5.939], [5.246, 6.572, 5.577], [1.819, 4.564, 6.304], [5.474, 10.296, 14.917], [4.248, 5.209, 7.597], [4.957, 1.238, 12.228], [1.556, 2.674, 9.844], [4.118, 5.461, 12.108], [10.499, 6.213, 14.582], [0.328, 7.123, 8.9], [6.556, 6.835, 11.991], [8.236, 0.77, 14.582], [2.296, 4.082, 13.236], [0.644, 3.569, 8.808], [4.739, 2.2, 7.653], [10.146, 8.079, 6.526], [4.772, 8.794, 6.914], [10.032, 7.728, 14.201], [6.522, 4.073, 7.988], [7.016, 1.912, 6.376], [3.622, 9.763, 9.093], [6.17, 6.789, 8.035], [6.145, 9.688, 9.965], [5.922, 2.996, 6.897], [5.887, 7.631, 6.662], [7.171, 0.442, 10.232], [8.675, 8.676, 7.009], [2.006, 1.868, 14.697], [8.685, 10.321, 7.058], [0.679, 1.907, 10.935], [0.257, 4.085, 6.2], [2.465, 3.141, 6.825], [0.84, 8.571, 13.824], [2.119, 8.528, 7.343], [7.323, 1.287, 8.824], [10.026, 3.853, 7.654], [3.101, 0.407, 6.757], [5.366, 3.873, 5.637], [5.162, 6.425, 11.273], [0.922, 7.451, 7.406], [8.174, 6.418, 12.018], [8.271, 5.006, 12.725], [9.201, 5.213, 8.054], [3.322, 3.995, 11.983], [5.485, 5.378, 10.077], [3.167, 1.871, 7.505], [7.318, 8.254, 6.172], [9.707, 2.398, 23.234], [8.352, 9.402, 24.695], [3.102, 5.898, 24.705], [8.352, 5.897, 24.696], [9.72, 5.897, 23.228], [7.051, 4.145, 24.334], [9.72, 9.399, 23.226], [9.499, 6.145, 21.032], [7.258, 8.849, 17.303], [9.535, 9.357, 21.132], [1.805, 7.647, 24.334], [7.057, 7.648, 24.326], [9.399, 0.538, 18.878], [8.294, 0.662, 22.744], [5.902, 2.4, 24.762], [0.094, 2.266, 19.005], [0.33, 7.841, 20.353], [3.044, 4.14, 22.753], [0.589, 9.882, 16.592], [1.798, 0.65, 24.342], [2.758, 7.058, 16.098], [2.051, 7.274, 18.725], [7.063, 5.167, 20.27], [2.966, 4.468, 18.845], [3.428, 7.61, 20.444], [0.65, 2.398, 24.764], [5.573, 4.145, 22.95], [5.653, 9.723, 18.311], [5.634, 3.732, 20.268], [4.468, 5.898, 23.232], [0.324, 4.145, 22.951], [5.912, 5.903, 24.754], [0.192, 3.681, 14.896], [9.623, 2.256, 21.094], [3.056, 7.65, 22.75], [5.572, 0.652, 22.95], [4.456, 2.399, 23.241], [7.138, 2.495, 20.651], [3.122, 0.5, 20.637], [4.292, 5.734, 21.027], [5.913, 9.396, 24.756], [4.338, 9.328, 21.182], [5.583, 7.65, 22.938], [7.649, 2.2, 14.171], [7.051, 0.651, 24.333], [5.522, 3.39, 18.374], [4.467, 9.4, 23.234], [0.403, 1.051, 15.584], [3.094, 2.401, 24.722], [9.222, 9.449, 17.394], [8.295, 4.139, 22.746], [8.812, 4.167, 20.53], [0.661, 5.901, 24.758], [1.897, 9.198, 20.457], [3.101, 9.401, 24.706], [4.165, 2.497, 21.098], [0.324, 0.652, 22.951], [3.043, 0.662, 22.755], [2.27, 4.451, 20.706], [8.815, 0.796, 16.147], [1.799, 4.145, 24.341], [8.344, 2.4, 24.713], [1.717, 6.33, 20.955], [0.335, 7.649, 22.941], [0.727, 2.168, 17.169], [8.307, 7.65, 22.74], [8.291, 0.674, 20.632], [2.157, 5.623, 17.362], [1.787, 1.755, 19.927], [0.66, 9.395, 24.757], [4.184, 0.503, 18.953], [5.35, 0.316, 16.468], [6.854, 10.156, 19.782], [4.77, 8.855, 14.803], [8.432, 5.022, 15.877], [7.481, 3.177, 16.878], [7.045, 7.465, 15.45], [2.65, 4.244, 15.869], [4.679, 8.085, 18.843], [0.121, 10.316, 11.581], [8.875, 3.429, 18.668], [3.754, 2.306, 17.474], [0.448, 4.1, 20.007], [9.802, 8.093, 18.695], [2.65, 8.944, 17.279], [7.458, 7.42, 20.573], [8.6, 2.926, 12.254], [2.924, 7.539, 13.934]]}, "structure_after_r2SCAN": {"cell_angstrom": [10.5, 10.5, 30.0], "elements": "O Si O O O O Si O O O Si O O O Si O O Si O Si O Si O O O Si O Si Si O Si Si O O O O Si O O O O O Si O O O O O Si Si Si Si O O O O O O O O Si O O Si Si Si O O Si O Si O Hf O O O Hf Hf Hf O O O Hf Hf O O O Hf Hf O O Hf O O O O Hf O O Hf Hf Hf O O O O O O Hf O Hf O O O O O Hf O Hf Hf O Hf O Hf O O O O O O Hf O Hf O O O O O Hf Hf O O O O O O O Pb Pb O O Pb O Pb O O Pb Pb Pb Pb", "tags": "1010111101100101101110101000101111011100001000010010101001000001011011002222222111221221121211111221122211222111212121212121212122112212121112111111111111111111", "positions_angstrom": [[9.062, 7.599, 12.684], [9.276, 6.598, 8.953], [4.448, 7.829, 10.808], [2.996, 5.014, 5.236], [6.432, 1.326, 11.368], [9.111, 8.064, 15.261], [10.12, 5.057, 15.28], [9.684, 0.381, 13.408], [1.563, 6.036, 6.967], [8.73, 6.273, 10.422], [1.72, 3.192, 14.377], [9.256, 2.443, 7.521], [2.486, 1.594, 8.961], [7.116, 9.897, 14.112], [8.118, 1.306, 7.41], [8.628, 0.009, 10.712], [2.622, 3.821, 10.465], [5.619, 5.34, 8.507], [4.2, 10.474, 11.485], [4.62, 9.409, 10.318], [0.433, 5.204, 16.665], [3.418, 9.474, 7.49], [4.371, 2.719, 12.056], [8.483, 7.932, 8.435], [5.03, 0.885, 13.756], [4.455, 5.193, 5.939], [5.246, 6.572, 5.577], [1.819, 4.564, 6.304], [5.543, 10.08, 14.618], [4.248, 5.209, 7.597], [5.003, 1.236, 12.174], [1.585, 2.695, 9.825], [4.148, 5.456, 12.094], [10.664, 6.229, 14.253], [0.328, 7.123, 8.9], [6.582, 6.853, 11.95], [8.284, 0.53, 14.259], [2.264, 3.992, 13.06], [0.644, 3.569, 8.808], [4.739, 2.2, 7.653], [10.146, 8.079, 6.526], [4.772, 8.794, 6.914], [10.07, 7.727, 13.989], [6.522, 4.073, 7.988], [7.016, 1.912, 6.376], [3.622, 9.763, 9.093], [6.17, 6.789, 8.035], [6.17, 9.663, 9.928], [5.922, 2.996, 6.897], [5.887, 7.631, 6.662], [7.196, 0.416, 10.205], [8.675, 8.676, 7.009], [1.78, 1.589, 14.159], [8.685, 10.321, 7.058], [0.709, 1.948, 10.928], [0.257, 4.085, 6.2], [2.465, 3.141, 6.825], [0.792, 8.793, 13.836], [2.119, 8.528, 7.343], [7.323, 1.287, 8.824], [10.026, 3.853, 7.654], [3.101, 0.407, 6.757], [5.366, 3.873, 5.637], [5.188, 6.43, 11.251], [0.922, 7.451, 7.406], [8.188, 6.409, 11.953], [8.269, 5.04, 12.743], [9.201, 5.213, 8.054], [3.366, 3.978, 11.893], [5.505, 5.367, 10.075], [3.167, 1.871, 7.505], [7.318, 8.254, 6.172], [9.97, 2.037, 22.755], [8.615, 9.041, 24.216], [3.364, 5.537, 24.226], [8.615, 5.536, 24.217], [9.983, 5.536, 22.749], [7.314, 3.784, 23.855], [9.983, 9.038, 22.747], [9.764, 5.75, 20.595], [7.315, 8.413, 17.079], [9.767, 8.993, 20.683], [2.068, 7.286, 23.856], [7.32, 7.287, 23.847], [9.587, 0.182, 18.496], [8.556, 0.301, 22.265], [6.165, 2.039, 24.284], [0.317, 1.868, 18.492], [0.544, 7.381, 19.931], [3.307, 3.779, 22.274], [0.644, 9.338, 16.445], [2.06, 0.289, 23.863], [3.016, 6.657, 15.732], [2.127, 6.943, 18.357], [7.36, 4.822, 19.653], [3.259, 4.147, 18.434], [3.64, 7.165, 20.037], [0.913, 2.037, 24.285], [5.836, 3.785, 22.471], [5.75, 9.35, 18.031], [5.85, 3.455, 19.79], [4.731, 5.537, 22.753], [0.587, 3.784, 22.472], [6.175, 5.542, 24.275], [0.115, 3.647, 14.536], [9.874, 1.918, 20.62], [3.319, 7.289, 22.271], [5.834, 0.291, 22.471], [4.718, 2.038, 22.762], [7.368, 2.196, 20.181], [3.185, 0.06, 20.205], [4.656, 5.411, 20.569], [6.176, 9.036, 24.277], [4.543, 8.973, 20.688], [5.846, 7.289, 22.459], [7.757, 2.027, 14.011], [7.313, 0.29, 23.854], [5.751, 3.015, 17.899], [4.73, 9.039, 22.755], [0.506, 0.339, 15.111], [3.356, 2.04, 24.244], [9.278, 9.062, 17.18], [8.557, 3.778, 22.267], [9.067, 3.815, 20.029], [0.923, 5.541, 24.28], [2.057, 8.852, 20.042], [3.364, 9.04, 24.227], [4.41, 2.223, 20.621], [0.587, 0.291, 22.472], [3.306, 0.301, 22.276], [2.471, 3.889, 20.224], [8.973, 0.372, 15.767], [2.062, 3.784, 23.862], [8.607, 2.039, 24.234], [1.992, 5.854, 20.524], [0.597, 7.288, 22.462], [0.922, 1.546, 16.669], [8.57, 7.289, 22.262], [8.482, 0.381, 20.21], [2.333, 5.287, 16.997], [2.014, 1.584, 19.597], [0.923, 9.034, 24.278], [4.212, 0.128, 18.514], [5.545, -0.046, 16.211], [7.034, 9.839, 19.406], [4.7, 8.742, 14.368], [8.544, 5.097, 15.619], [7.667, 3.003, 16.463], [7.103, 6.983, 15.291], [2.58, 3.774, 15.62], [4.782, 7.659, 18.388], [0.199, 10.28, 11.311], [9.137, 3.007, 18.16], [3.971, 1.942, 17.004], [0.657, 3.766, 19.412], [9.789, 7.608, 18.405], [2.782, 8.593, 16.935], [7.71, 7.093, 20.051], [8.835, 2.966, 12.248], [2.93, 7.456, 13.648]]}, "run_times": ["melt and quench of 2 cells with the learned potential PET-MAD, 64 runs (160 atoms): 1,930 to 5,071 s each on 4 vCPUs (AMD EPYC, Intel Xeon).", "r²SCAN relaxation, 128 runs (160 atoms): 90 to 915 s each on 16 vCPUs (AMD EPYC, Intel Xeon).", "HSE06 single point, 4 runs (160 atoms): 415 to 471 s each on 16 vCPUs (AMD EPYC)."]}